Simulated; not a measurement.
{"formula": "Ti4GaN2", "space_group": "Cmcm", "property": "orbital make-up of the electronic states", "method": {"name": "r²SCAN, with Löwdin's projections of the states", "program": "our DFT code", "known_error": "In our tests on 61 crystals, our DFT code and VASP agreed within 0.05 eV on a centre and 1 point on a share nine times in ten, but another choice of orbitals often changes a share by 10 to 60% of itself, and typically moves a centre by 0.1 eV, or by 0.3 for an early metal's d and 0.7 for a metal's p."}, "notes": ["Our DFT code projects the states on free atoms' orbitals, made orthogonal by Löwdin's method, and our own script averages over energy, so counts and shares are approximate.", "A shell's centre is the mean energy of the middle 80% of its filled states, over all its element's atoms, and its marks are the means around their 10% and 90% points. Its count includes its share of the bonds, so a formally empty shell has one too.", "What a shell has below the lowest energy that is counted, as in the 2s bands of N, O and F, is left out, so its count can be short.", "Energies are from the Fermi level, and states are counted down to −12 eV, or −17 for Ga 4s. A shell may have gaps between its marks, so its centre is a mean and needn't be a level. Weight in a distant band can pull a mark far out, and the centre too.", "Densities of states are of both spins, and are converged to about 5%, except beside narrow peaks and in dips. Those at the Fermi level are averaged over about 0.1 eV, so beside a steep edge they take in its tail.", "The rest of the states lies in shells that aren't named, such as most elements' outer s, or in no orbital, as between the atoms. Most metals' empty p shells aren't projected on, so their neighbours' counts and shares take in part of that weight."], "structure": {"cell": {"a": 3.114, "b": 10.336, "c": 10.742}, "sites": [["Ti", "4a", 0, 0, 0], ["Ti", "4c", 0, 0.4131, 0.25], ["Ti", "8f", 0, 0.2585, 0.6031], ["Ga", "4c", 0, 0.109, 0.25], ["N", "8f", 0, 0.366, 0.0604]], "relaxed_in": "r²SCAN", "starting_structure": "a calculated one from the Alexandria database"}, "values": {"filled_shells": {"Ti 3d": {"electrons_per_atom": 2.7, "centre_eV": -2.47, "lower_mark_eV": -5.9, "upper_mark_eV": -0.5}, "Ga 4s": {"electrons_per_atom": 1.2, "centre_eV": -7.15, "lower_mark_eV": -8.5, "upper_mark_eV": -4.6}, "Ga 4p": {"electrons_per_atom": 2.6, "centre_eV": -2.63, "lower_mark_eV": -5.8, "upper_mark_eV": -1.4}, "N 2p": {"electrons_per_atom": 4.2, "centre_eV": -5.3, "lower_mark_eV": -6.5, "upper_mark_eV": -4.2}}, "states_at_the_fermi_level_per_eV_per_atom": 0.43, "mean_states_per_eV_per_atom_in_ranges_from_the_fermi_level": {"−1.5 to 0 eV": 0.48, "−0.3 to 0 eV": 0.38, "0 to 0.3 eV": 0.48, "0 to 1.5 eV": 0.67}, "shares_at_the_fermi_level_percent": {"Ti 3d": 91, "Ga 4p": 4, "N 2p": 3, "the rest": 3}, "states_at_the_fermi_level_per_eV_per_atom_of_its_element": {"Ti 3d": 0.69, "Ga 4s": 0.005, "Ga 4p": 0.12, "N 2p": 0.039}}, "ground_state": {"method": "r²SCAN", "program": "our DFT code", "energy_above_hull_meV_per_atom": 31, "magnetic_order": "none"}, "notes_on_the_results": {"notes": ["Within 1.5 eV of the Fermi level the density of states, per eV and atom and averaged over about 0.1 eV, is highest (1.08) at +1.40 eV. Within 1.5 eV of the Fermi level it is lowest (0.36) at −0.30 eV."]}, "run_times": {"this_property": ["Our DFT code, r²SCAN single point with density of states (14 atoms, 576 k-points, 2,904-point k-mesh for the density of states): 49 s on 16 vCPUs (AMD EPYC)."]}}